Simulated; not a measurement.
{"formula": "Ti3Se4", "space_group": "C2/m", "property": "surface energy and work function", "of": {"face": "(0 0 1)", "termination": "half a plane of Se, with half a plane of Ti at 0.17 Å, half a plane of Se at 0.33 Å and Ti at 1.85 Å beneath it as cut"}, "method": {"name": "r²SCAN on a slab", "program": "dft", "known_error": "In our r²SCAN tests on four faces of Fe and Ni, work functions were 0.25 to 1.0 eV too low, and Fe's mean surface energy matched measurement; other magnets' are untested."}, "notes": ["Those differ slightly, which adds to the error of any difference between the runs, and can by itself fail a check.", "The slab was started in the crystal's magnetic order, and no other was tried at the face.", "The surface stress is rough: in our test on one face of a metal, it went from 0.8 to 1.9 N/m with the mesh and the thickness.", "The moments are sizes, for each element's outermost atoms, however deep those lie. Each is within a sphere whose radius is about 0.4 of its atom's shortest bond, so a change in that bond at the face changes the value by that alone.", "The cut isn't flat, but goes round some atoms.", "The cut breaks 16.2 Ti–Se (2.60 to 2.79 Å) and 4.1 Ti–Ti (3.07 Å) bonds per nm², for the two new faces together.", "The slab is bare and stoichiometric. A learned potential (PET-OMat) chose its cut and starting positions, from which r²SCAN relaxed it, with its middle held. A reconstruction may have been missed, and no other thickness was tried.", "The remaining notes are on the crystal's structure and ground state.", "A real form can lie above another if it is made at high pressure or temperature. DFT can also misrank two forms, as r²SCAN puts rutile above anatase, and hcp Co above bcc.", "Without a U, r²SCAN can turn an insulating sulfide or selenide with moments into a metal, as r²SCAN did GaV₄S₈ in our tests, though most such metals had no gap in HSE06 either.", "r²SCAN can give a metal moments that are too large, or that the real one lacks, and can choose the wrong order."], "caution": "Some of these results are doubtful; see the notes after them.", "values": {"surface_energy_J_per_m2": 0.82, "work_function_eV": 4.46, "tensile_surface_stress_averaged_over_directions_N_per_m": 0.3, "outer_atoms_move_out_from_slab_middle_A": {"Se": -0.05}, "moment_within_spheres_of_topmost_atoms_μB": {"Ti": 0.92}, "their_moment_within_spheres_in_the_crystal_μB": {"Ti": 0.77}}, "structure": {"cell": {"a": 13.638, "b": 3.614, "c": 6.459, "beta": 117.57}, "sites": [["Ti", "2a", 0, 0, 0], ["Ti", "4i", 0.2523, 0, 0.2944], ["Se", "4i", 0.1133, 0, 0.4523], ["Se", "4i", 0.3656, 0, 0.0292]], "relaxed_in": "r²SCAN", "starting_structure": "a calculated one from the Materials Project", "slab": {"atoms": 28, "thickness_A": 11.5, "surface_cell": {"a": 3.61, "b": 13.64, "gamma": 90.0}}}, "ground_state": {"method": "r²SCAN", "program": "dft", "energy_above_hull_meV_per_atom": 10, "magnetic_order": "antiferromagnetic", "kind_of_order_is_decided_in_this_method": false}, "notes_on_the_results": {"notes": ["The final run, on a finer mesh than the relaxation's, leaves forces of up to 0.13 eV/Å, so the moves are rough.", "The remaining notes are on the crystal's structure and ground state.", "The crystal lies 10 meV per atom above another structure of this formula, one from the Materials Project in space group P6_3/m.", "The magnetic order is undecided, since the lowest states are too close to rank with confidence."]}, "run_times": {"this_property": ["The learned potential PET-OMat, first guess at the structure, which DFT may not use (14 atoms): 7 s on 4 vCPUs (Intel Xeon).", "The learned potential PET-OMat, screening and relaxations of candidate slabs, 3 runs (at most 96 atoms): from 61 s (1 face) to 2.9 min (15 faces) on 16 vCPUs (AMD EPYC), summing to 5.1 min.", "r²SCAN relaxation in a fixed cell, 3 runs (spin-polarised, cell with vacuum): from 72 s (14 atoms, 60 k-points, 5 steps) to 3.9 min (56 atoms, 24 k-points, 6 steps) on 16 vCPUs (AMD EPYC), summing to 6.8 min.", "r²SCAN single point, 7 runs (spin-polarised): from 75 s (14 atoms, 760 k-points) to 8.0 min (56 atoms, 40 k-points, cell with vacuum) on 16 vCPUs (AMD EPYC), summing to 19 min.", "r²SCAN relaxation in a fixed cell (56 atoms, 24 k-points, spin-polarised, cell with vacuum, 9 steps): 3.4 h on 16 vCPUs (AMD EPYC).", "Together these used 62 vCPU-hours.", "These runs were for 4 cuts of its faces together."]}}